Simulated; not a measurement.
{"formula": "InAs", "space_group": "F-43m", "property": "the optical frequencies, with the atoms that move in each", "method": {"name": "lattice dynamics at Γ, starting from the crystal as relaxed in optB88-vdW", "program": "VASP 6.6.1", "run_in": "optB88-vdW", "as_run": ["VASP calculated the vibrations at Γ from displacements in optB88-vdW, for the relaxed crystal."], "in_general": "The harmonic frequencies at the zone centre of the primitive cell are calculated in the ground state's own method and magnetic order, for a metal or an insulator. They leave out the longitudinal shift, anharmonicity and the rest of the zone, so they can't show that a crystal is stable. Against 15 or more crystals' measurements, r²SCAN's and HSE06's highest frequency was typically 2 or 3% off, more if soft. Our DFT code gives the force constants, or VASP the forces on displaced atoms, from which our own scripts take them. The scripts impose the crystal's symmetry and the acoustic sum rule, and find the modes."}, "notes": ["VASP calculated the vibrations at Γ from displacements in optB88-vdW, for the relaxed crystal."], "values": {"lowest_optical_vibration_at_Γ_in_cm⁻¹": 201, "highest_vibration_at_Γ_without_the_longitudinal_shift_in_cm⁻¹": 201}, "structure": {"cell": {"a": 6.168}, "sites": [["In", "4a", 0, 0, 0], ["As", "4c", 0.25, 0.25, 0.25]], "relaxed_in": "optB88-vdW", "starting_structure": "a measured one from the Crystallography Open Database"}, "notes_on_the_results": {"notes": ["Optical vibrations at Γ in cm⁻¹: 201 (×3). Its kinetic energy is 61% As and 39% In.", "Each element's frequency in cm⁻¹, if one of its atoms moved in every primitive cell, all in step, with the other atoms held, as a root mean square over sites and directions: In 126 and As 157. The root mean square of all the frequencies at Γ, with the three acoustic ones as zero, is 142 cm⁻¹."]}, "run_times": {"this_calculation": ["VASP, optB88-vdW forces in one displaced cell for Γ phonons, 2 runs (2 atoms, 15×15×15 k-mesh): 1.7 to 2.4 min each on 16 vCPUs."]}}